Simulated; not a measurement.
{"material": "V₃B₂ on SiGe(001)", "family": "metallic compounds on silicon and germanium", "design": {"semiconductor": "SiGe", "face": "(001)", "contact": "V3B2"}, "name": "V₃B₂ on SiGe(001)", "semiconductor": "SiGe", "semiconductor_face": "(001)", "contact": "V3B2", "contact_structure": "relaxed from COD 1510850", "contact_space_group": "P4/mbm", "spin": "none, so any magnetic order is left out", "terminating_element": null, "segregated_element": null, "method": "Periodic cells of alternating semiconductor and contact, each with two interfaces and its own orientation of the contact, which takes the strain. The learned potential PET-MAD chose each cell's endings and arrangement. Our DFT code then relaxed all but the semiconductor's middle in r²SCAN (PAW, 480 eV). A barrier joins r²SCAN's Fermi level to the bulk's HSE06 band edges through the electrostatic potential in that middle, with spin–orbit coupling in the valence edge. It and the interface energy are means of the cell's two interfaces. The interface energy is against the bulk semiconductor and the strained contact, whose strain energy is the learned potential's, at the chemical potentials given, and against the pure element for any added atoms. A relaxation has settled once its forces are under 0.12 eV/Å and the next step promises under 0.03 eV, or once they are under 0.35 eV/Å and two steps have gained under 0.03 eV.", "check_against_measurements": {"summary": "This method failed its comparison with measurements on such contacts. Against published barriers of 12 compound contacts on Si and Ge, half of them sputtered nitrides and most with one reading, it was 0.30 eV off (root mean square). The difference between two contacts was 0.36 eV off, which is worse than the 0.26 eV of predicting none, and had the right sign in only 7 of 18 pairs that differ by 0.2 eV or more. Three of the nitrides, including the worst miss, had an amorphous layer at the interface, which the calculation lacks, but it fails without them too. SiGe and interface energies are unchecked. So these values are this method's, and aren't known to be a real contact's.", "properties": {}}, "notes": ["every interface is clean and at 0 K; the search lets the outer 3 to 4 Å of each crystal mix, which for a reactive metal can take up most or all of the contact, as that may be only 11 Å thick", "the search is short and can miss the lowest arrangement, and the barriers have no image lowering or band bending", "the k-mesh is shifted to leave out the zone's centre, so states at a band's very edge aren't sampled; a negative barrier means that the Fermi level lies in the band, and its size is rough", "VASP supplied the band edges' small steps from the k-mesh to the true extrema, and the spin–orbit shift", "SiGe is an ordered crystal, which stands for the alloy with equal parts"], "caution": "Some of these results are doubtful; see the notes after them.", "electron_barrier_eV": 0.67, "hole_barrier_eV": 0.36, "hse06_band_gap_eV": 1.03, "interface_energy_J_per_m2": 1.5, "values_are": "means over the cells", "cells_without_a_result": 0, "barrier_standard_error_eV": 0.11, "barrier_standard_error_is": "from the difference between a cell's two interfaces", "chemical_potentials_against_the_elements_eV": {"Si": 0.01, "Ge": 0.01, "V": -0.66, "B": -1.0}, "cells": [{"contact_face": "(001)", "contact_strains_percent": [-2.8, -2.8], "area_angstrom2": 61.5, "formula": "B32Ge31Si34V56", "electron_barrier_eV": 0.71, "hole_barrier_eV": 0.33, "interface_energy_J_per_m2": 1.36, "rough_electron_barriers_at_the_semiconductors_upper_and_lower_faces_from_the_field_in_its_middle_eV": [0.54, 0.88], "depth_of_the_deepest_atom_whose_bonding_differs_from_the_bulks_angstrom": 4.0, "k_mesh": [4, 4, 1], "largest_force_eV_per_angstrom": 0.098, "relaxation_settled": true, "thickest_mixed_layer_angstrom": 0.0, "contact_atoms": 88, "contact_atoms_over_3.6_angstrom_from_the_semiconductors": 52, "structure_from_the_learned_potential": {"lattice_angstrom": [[7.841, 0.0, 0.0], [0.0, 7.841, 0.0], [-0.181, 4.539, 35.449]], "species": ["V", "V", "V", "V", "V", "V", "V", "V", "B", "B", "B", "B", "B", "B", "B", "B", "V", "V", "V", "V", "V", "V", "V", "V", "V", "V", "V", "V", "Si", "Ge", "Ge", "Ge", "Si", "Si", "Si", "Si", "Ge", "Ge", "Ge", "Ge", "Si", "Si", "Si", "Si", "Ge", "Ge", "Ge", "Ge", "Si", "Si", "Si", "Si", "Ge", "Ge", "Ge", "Ge", "Si", "Si", "Si", "Si", "Ge", "Ge", "Ge", "Ge", "Si", "Si", "Si", "Si", "Ge", "Ge", "Ge", "Ge", "Si", "Si", "Si", "Si", "Ge", "Ge", "Ge", "Ge", "Si", "Si", "Si", "Si", "Ge", "Ge", "Ge", "Si", "Ge", "Si", "Si", "Si", "Si", "V", "V", "V", "V", "V", "V", "V", "V", "V", "V", "V", "V", "B", "B", "B", "B", "B", "B", "B", "B", "V", "V", "V", "V", "V", "V", "V", "V", "B", "B", "B", "B", "B", "B", "V", "V", "B", "B", "V", "V", "V", "V", "V", "V", "V", "V", "V", "V", "B", "B", "B", "B", "B", "B", "V", "V", "B", "B", "V", "V"], "cartesian_positions_angstrom": [[6.267, 7.397, -14.506], [0.949, 0.959, -14.504], [6.268, 2.354, -14.506], [2.346, 3.477, -14.504], [3.744, 0.956, -14.503], [7.666, 4.876, -14.503], [4.869, 4.88, -14.506], [2.347, 6.276, -14.502], [5.385, 0.944, -12.976], [7.148, 0.954, -12.97], [1.466, 4.864, -12.972], [6.266, 5.753, -12.98], [6.268, 4.007, -12.967], [2.346, 1.836, -12.972], [2.35, 0.09, -12.963], [3.23, 4.873, -12.964], [0.387, 6.834, -12.97], [4.306, 2.914, -12.974], [0.386, 2.921, -12.936], [4.308, 6.843, -12.936], [6.237, 2.325, -11.566], [2.32, 6.249, -11.56], [6.297, 7.395, -11.514], [0.981, 0.97, -11.502], [4.909, 4.894, -11.508], [2.369, 3.48, -11.509], [3.715, 0.99, -11.462], [7.634, 4.905, -11.464], [0.469, 6.96, -10.049], [4.095, 6.83, -10.021], [0.165, 2.908, -10.02], [4.419, 3.082, -9.906], [5.628, 0.971, -9.6], [1.665, 4.938, -9.586], [6.198, 5.818, -9.269], [2.225, 1.831, -9.257], [1.935, -0.153, -7.8], [1.995, 3.754, -7.548], [5.922, -0.142, -7.524], [5.87, 3.864, -7.757], [3.991, 3.952, -6.246], [3.863, -0.034, -6.274], [-0.036, 3.888, -6.263], [0.087, 0.025, -6.248], [3.921, 5.881, -4.852], [3.921, 1.96, -4.852], [0.0, 5.881, -4.852], [0.0, 1.96, -4.852], [5.881, 1.96, -3.465], [5.881, 5.881, -3.465], [1.96, 1.96, -3.465], [1.96, 5.881, -3.465], [5.881, 3.921, -2.079], [5.881, 0.0, -2.079], [1.96, 3.921, -2.079], [1.96, 0.0, -2.079], [0.0, 0.0, -0.693], [0.0, 3.921, -0.693], [3.921, 0.0, -0.693], [3.921, 3.921, -0.693], [0.0, 1.96, 0.693], [0.0, 5.881, 0.693], [3.921, 1.96, 0.693], [3.921, 5.881, 0.693], [1.96, 5.881, 2.079], [1.96, 1.96, 2.079], [5.881, 5.881, 2.079], [5.881, 1.96, 2.079], [1.96, 0.0, 3.465], [1.96, 3.921, 3.465], [5.881, 0.0, 3.465], [5.881, 3.921, 3.465], [3.921, 3.921, 4.852], [3.921, 0.0, 4.852], [7.841, 3.921, 4.852], [7.841, 0.0, 4.852], [3.912, 5.905, 6.248], [3.928, 1.935, 6.29], [7.869, 5.9, 6.261], [7.818, 1.935, 6.215], [1.979, 6.726, 7.478], [1.907, 1.285, 7.468], [5.912, 1.839, 7.671], [5.888, 5.762, 7.586], [5.998, 3.815, 8.984], [5.968, -0.187, 9.002], [2.217, 4.174, 9.341], [2.152, 6.538, 9.812], [1.381, 1.552, 9.808], [0.087, 3.562, 10.475], [0.054, 7.428, 10.509], [4.19, 3.478, 10.573], [4.161, 7.501, 10.572], [0.808, 5.487, 11.793], [7.473, 1.587, 11.889], [3.527, 5.485, 11.818], [2.179, 2.93, 11.862], [4.707, 1.574, 11.93], [2.17, 8.065, 11.859], [6.08, 4.111, 11.871], [6.062, 6.886, 11.886], [0.209, 3.535, 13.296], [0.206, 7.456, 13.293], [4.125, 3.538, 13.318], [4.122, 7.451, 13.322], [6.968, 5.496, 13.304], [2.162, 4.616, 13.299], [2.16, 6.37, 13.301], [6.09, 2.458, 13.343], [5.206, 5.493, 13.314], [6.091, 0.696, 13.345], [3.045, 1.576, 13.342], [1.287, 1.576, 13.34], [0.766, 5.494, 14.843], [3.56, 5.496, 14.845], [7.488, 1.576, 14.865], [6.089, 4.1, 14.86], [6.09, 6.89, 14.862], [2.164, 2.977, 14.86], [4.687, 1.574, 14.869], [2.162, 8.012, 14.859], [2.164, 6.369, 16.375], [6.087, 2.451, 16.382], [1.292, 1.574, 16.381], [5.212, 5.495, 16.376], [6.964, 5.495, 16.377], [3.041, 1.574, 16.381], [0.207, 7.454, 16.373], [4.126, 3.537, 16.375], [6.087, 0.698, 16.384], [2.164, 4.621, 16.376], [4.125, 7.452, 16.376], [0.206, 3.536, 16.375], [2.164, 8.015, 17.901], [6.086, 4.096, 17.901], [7.486, 1.575, 17.903], [3.564, 5.495, 17.9], [0.766, 5.495, 17.9], [4.687, 1.574, 17.903], [6.089, 6.892, 17.902], [2.167, 2.974, 17.902], [2.166, 6.37, 19.42], [6.087, 2.45, 19.42], [1.292, 1.574, 19.422], [5.212, 5.495, 19.421], [6.963, 5.494, 19.422], [3.042, 1.573, 19.423], [0.206, 7.456, 19.427], [4.126, 3.536, 19.426], [6.085, 0.699, 19.423], [2.164, 4.62, 19.423], [4.126, 7.454, 19.424], [0.206, 3.533, 19.427]]}, "structure_relaxed_in_r2scan": {"lattice_angstrom": [[7.841, 0.0, 0.0], [0.0, 7.841, 0.0], [-0.168, 4.526, 35.45]], "species": ["V", "V", "V", "V", "V", "V", "V", "V", "B", "B", "B", "B", "B", "B", "B", "B", "V", "V", "V", "V", "V", "V", "V", "V", "V", "V", "V", "V", "Si", "Ge", "Ge", "Ge", "Si", "Si", "Si", "Si", "Ge", "Ge", "Ge", "Ge", "Si", "Si", "Si", "Si", "Ge", "Ge", "Ge", "Ge", "Si", "Si", "Si", "Si", "Ge", "Ge", "Ge", "Ge", "Si", "Si", "Si", "Si", "Ge", "Ge", "Ge", "Ge", "Si", "Si", "Si", "Si", "Ge", "Ge", "Ge", "Ge", "Si", "Si", "Si", "Si", "Ge", "Ge", "Ge", "Ge", "Si", "Si", "Si", "Si", "Ge", "Ge", "Ge", "Si", "Ge", "Si", "Si", "Si", "Si", "V", "V", "V", "V", "V", "V", "V", "V", "V", "V", "V", "V", "B", "B", "B", "B", "B", "B", "B", "B", "V", "V", "V", "V", "V", "V", "V", "V", "B", "B", "B", "B", "B", "B", "V", "V", "B", "B", "V", "V", "V", "V", "V", "V", "V", "V", "V", "V", "B", "B", "B", "B", "B", "B", "V", "V", "B", "B", "V", "V"], "cartesian_positions_angstrom": [[6.258, 7.403, -14.514], [0.943, 0.959, -14.514], [6.252, 2.354, -14.514], [2.336, 3.481, -14.514], [3.728, 0.955, -14.515], [7.649, 4.878, -14.512], [4.862, 4.881, -14.514], [2.332, 6.274, -14.512], [5.373, 0.948, -12.977], [7.133, 0.952, -12.971], [1.454, 4.867, -12.973], [6.26, 5.752, -12.993], [6.255, 4.012, -12.972], [2.341, 1.834, -12.986], [2.337, 0.092, -12.971], [3.213, 4.87, -12.963], [0.376, 6.836, -12.976], [4.292, 2.917, -12.983], [0.375, 2.922, -12.972], [4.295, 6.841, -12.973], [6.234, 2.357, -11.579], [2.313, 6.279, -11.567], [6.263, 7.376, -11.529], [0.97, 0.988, -11.509], [4.893, 4.909, -11.509], [2.334, 3.462, -11.516], [3.712, 0.973, -11.475], [7.633, 4.896, -11.47], [0.426, 6.968, -10.1], [4.084, 6.828, -10.005], [0.139, 2.907, -9.994], [4.362, 3.062, -9.987], [5.653, 1.008, -9.61], [1.667, 4.999, -9.584], [6.179, 5.767, -9.281], [2.197, 1.777, -9.27], [1.982, -0.192, -7.768], [1.986, 3.739, -7.582], [5.908, -0.159, -7.561], [5.936, 3.806, -7.752], [4.006, 3.942, -6.258], [3.89, -0.022, -6.243], [-0.006, 3.901, -6.232], [0.086, 0.017, -6.251], [3.921, 5.881, -4.852], [3.921, 1.96, -4.852], [0.0, 5.881, -4.852], [0.0, 1.96, -4.852], [5.881, 1.96, -3.465], [5.881, 5.881, -3.465], [1.96, 1.96, -3.465], [1.96, 5.881, -3.465], [5.881, 3.921, -2.079], [5.881, 0.0, -2.079], [1.96, 3.921, -2.079], [1.96, 0.0, -2.079], [0.0, 0.0, -0.693], [0.0, 3.921, -0.693], [3.921, 0.0, -0.693], [3.921, 3.921, -0.693], [0.0, 1.96, 0.693], [0.0, 5.881, 0.693], [3.921, 1.96, 0.693], [3.921, 5.881, 0.693], [1.96, 5.881, 2.079], [1.96, 1.96, 2.079], [5.881, 5.881, 2.079], [5.881, 1.96, 2.079], [1.96, 0.0, 3.465], [1.96, 3.921, 3.465], [5.881, 0.0, 3.465], [5.881, 3.921, 3.465], [3.921, 3.921, 4.852], [3.921, 0.0, 4.852], [7.841, 3.921, 4.852], [7.841, 0.0, 4.852], [3.908, 5.912, 6.25], [3.917, 1.944, 6.294], [7.872, 5.906, 6.267], [7.811, 1.942, 6.218], [1.979, 6.735, 7.475], [1.889, 1.29, 7.474], [5.901, 1.91, 7.671], [5.889, 5.854, 7.61], [5.982, 3.888, 9.005], [5.952, -0.072, 9.052], [2.223, 4.169, 9.383], [2.155, 6.496, 9.816], [1.422, 1.533, 9.842], [0.093, 3.565, 10.452], [0.07, 7.372, 10.504], [4.188, 3.461, 10.568], [4.145, 7.464, 10.575], [0.836, 5.473, 11.814], [7.462, 1.568, 11.84], [3.526, 5.475, 11.825], [2.184, 2.921, 11.857], [4.706, 1.554, 11.912], [2.169, 8.033, 11.854], [6.093, 4.059, 11.864], [6.07, 6.905, 11.877], [0.212, 3.513, 13.304], [0.208, 7.445, 13.307], [4.13, 3.515, 13.324], [4.13, 7.441, 13.329], [6.975, 5.48, 13.29], [2.167, 4.6, 13.311], [2.166, 6.354, 13.318], [6.096, 2.438, 13.337], [5.211, 5.475, 13.3], [6.098, 0.686, 13.342], [3.044, 1.556, 13.328], [1.289, 1.558, 13.326], [0.772, 5.481, 14.844], [3.564, 5.482, 14.846], [7.485, 1.562, 14.861], [6.093, 4.092, 14.851], [6.092, 6.874, 14.852], [2.165, 2.959, 14.851], [4.698, 1.561, 14.865], [2.165, 8.002, 14.854], [2.167, 6.359, 16.373], [6.089, 2.44, 16.375], [1.292, 1.562, 16.372], [5.21, 5.482, 16.372], [6.965, 5.482, 16.373], [3.042, 1.562, 16.372], [0.207, 7.44, 16.366], [4.13, 3.524, 16.371], [6.09, 0.685, 16.378], [2.169, 4.607, 16.373], [4.13, 7.441, 16.371], [0.207, 3.525, 16.365], [2.166, 8.005, 17.894], [6.087, 4.086, 17.894], [7.487, 1.563, 17.899], [3.568, 5.484, 17.898], [0.768, 5.483, 17.898], [4.69, 1.564, 17.898], [6.085, 6.882, 17.896], [2.165, 2.962, 17.897], [2.168, 6.36, 19.418], [6.088, 2.44, 19.417], [1.29, 1.562, 19.422], [5.209, 5.482, 19.422], [6.963, 5.484, 19.418], [3.042, 1.564, 19.419], [0.207, 7.444, 19.423], [4.127, 3.523, 19.422], [6.089, 0.688, 19.422], [2.168, 4.607, 19.421], [4.128, 7.444, 19.423], [0.209, 3.524, 19.422]]}}, {"contact_face": "(110)", "contact_strains_percent": [-2.2, -2.8], "area_angstrom2": 92.2, "formula": "B48Ge54Si60V83", "electron_barrier_eV": 0.64, "hole_barrier_eV": 0.4, "interface_energy_J_per_m2": 1.63, "rough_electron_barriers_at_the_semiconductors_upper_and_lower_faces_from_the_field_in_its_middle_eV": [0.77, 0.5], "k_mesh": [4, 2, 1], "largest_force_eV_per_angstrom": 0.043, "relaxation_settled": true, "thickest_mixed_layer_angstrom": 2.4, "contact_atoms": 131, "contact_atoms_over_3.6_angstrom_from_the_semiconductors": 67, "structure_from_the_learned_potential": {"lattice_angstrom": [[7.841, 0.0, 0.0], [0.0, 11.762, 0.0], [3.919, -5.013, 39.622]], "species": ["B", "B", "B", "B", "V", "V", "B", "B", "V", "V", "V", "V", "B", "B", "V", "V", "B", "B", "B", "B", "Si", "V", "V", "V", "V", "V", "V", "V", "V", "V", "V", "V", "Si", "Si", "V", "V", "V", "Si", "Si", "Si", "Ge", "Ge", "Ge", "Ge", "Ge", "Ge", "Si", "Si", "Si", "Si", "Si", "Si", "Ge", "Ge", "Ge", "Ge", "Ge", "Ge", "Si", "Si", "Si", "Si", "Si", "Si", "Ge", "Ge", "Ge", "Ge", "Ge", "Ge", "Si", "Si", "Si", "Si", "Si", "Si", "Ge", "Ge", "Ge", "Ge", "Ge", "Ge", "Si", "Si", "Si", "Si", "Si", "Si", "Ge", "Ge", "Ge", "Ge", "Ge", "Ge", "Si", "Si", "Si", "Si", "Si", "Si", "Ge", "Ge", "Ge", "Ge", "Ge", "Ge", "Si", "Si", "Si", "Si", "Si", "Si", "Ge", "Ge", "Ge", "Ge", "Ge", "Ge", "Si", "Si", "Si", "Si", "Si", "Si", "Ge", "Ge", "Ge", "Ge", "Ge", "Ge", "Si", "Si", "Si", "Si", "Si", "Si", "Ge", "Ge", "Ge", "Ge", "Ge", "Ge", "Si", "Si", "Si", "V", "Si", "Si", "Si", "V", "V", "V", "V", "V", "V", "V", "V", "V", "V", "V", "V", "B", "B", "B", "B", "B", "B", "B", "B", "V", "V", "V", "V", "V", "V", "V", "V", "B", "B", "B", "B", "B", "B", "B", "B", "V", "V", "V", "V", "V", "V", "V", "V", "V", "V", "V", "V", "V", "V", "V", "V", "B", "B", "B", "B", "V", "V", "V", "V", "B", "B", "B", "B", "V", "V", "V", "V", "B", "B", "B", "B", "B", "B", "B", "B", "V", "V", "V", "V", "V", "V", "V", "V", "V", "V", "V", "V", "V", "V", "V", "V", "B", "B", "B", "B"], "cartesian_positions_angstrom": [[6.763, 10.444, -15.011], [4.994, 10.444, -15.01], [6.767, 7.422, -14.974], [4.992, 7.424, -14.972], [3.355, 0.1, -14.996], [0.562, 0.1, -14.997], [6.761, 1.575, -14.966], [4.998, 1.575, -14.965], [3.351, 3.049, -14.956], [0.566, 3.049, -14.957], [3.374, 8.928, -14.954], [0.543, 8.928, -14.954], [6.771, 4.539, -14.918], [4.987, 4.539, -14.917], [3.358, 6.0, -14.903], [0.559, 5.999, -14.904], [1.958, 1.517, -14.113], [1.958, 10.44, -14.102], [1.958, 7.422, -14.055], [1.959, 4.574, -14.025], [5.881, 8.931, -13.751], [5.881, 3.056, -13.624], [5.88, 5.998, -13.57], [5.878, 0.105, -13.527], [7.828, 10.33, -12.941], [3.932, 10.331, -12.938], [3.884, 1.556, -12.93], [0.032, 1.554, -12.929], [7.754, 7.56, -12.724], [4.01, 7.561, -12.724], [0.032, 4.489, -12.711], [3.888, 4.49, -12.71], [1.959, 3.001, -12.672], [1.961, 8.914, -12.659], [1.958, 0.085, -12.414], [1.96, 6.058, -12.351], [5.88, 2.195, -11.368], [5.883, 4.611, -11.375], [7.136, 0.004, -11.209], [4.615, 0.012, -11.206], [7.823, 6.201, -10.567], [3.935, 6.204, -10.563], [7.779, 9.377, -10.504], [3.989, 9.375, -10.503], [3.628, 2.356, -10.496], [0.298, 2.319, -10.492], [1.962, 9.685, -9.151], [1.957, 5.902, -9.138], [5.879, 5.933, -9.081], [5.883, 9.717, -9.035], [5.883, 2.047, -8.997], [1.967, 2.0, -8.884], [1.962, 11.665, -7.697], [5.88, 11.755, -7.688], [1.96, 7.816, -7.654], [1.96, 4.005, -7.612], [5.882, 3.996, -7.619], [5.88, 7.834, -7.58], [3.925, -0.011, -6.271], [3.926, 3.946, -6.234], [3.903, 7.829, -6.239], [-0.005, -0.01, -6.272], [-0.005, 3.946, -6.232], [0.016, 7.829, -6.239], [3.921, 1.96, -4.852], [3.921, 5.881, -4.852], [3.921, 9.802, -4.852], [0.0, 1.96, -4.852], [0.0, 5.881, -4.852], [0.0, 9.802, -4.852], [5.881, 9.802, -3.465], [5.881, 1.96, -3.465], [5.881, 5.881, -3.465], [1.96, 9.802, -3.465], [1.96, 1.96, -3.465], [1.96, 5.881, -3.465], [5.881, 0.0, -2.079], [5.881, 3.921, -2.079], [5.881, 7.841, -2.079], [1.96, 0.0, -2.079], [1.96, 3.921, -2.079], [1.96, 7.841, -2.079], [0.0, 7.841, -0.693], [0.0, 0.0, -0.693], [0.0, 3.921, -0.693], [3.921, 7.841, -0.693], [3.921, 0.0, -0.693], [3.921, 3.921, -0.693], [0.0, 9.802, 0.693], [0.0, 1.96, 0.693], [0.0, 5.881, 0.693], [3.921, 9.802, 0.693], [3.921, 1.96, 0.693], [3.921, 5.881, 0.693], [1.96, 5.881, 2.079], [1.96, 9.802, 2.079], [1.96, 1.96, 2.079], [5.881, 5.881, 2.079], [5.881, 9.802, 2.079], [5.881, 1.96, 2.079], [1.96, 7.841, 3.465], [1.96, 0.0, 3.465], [1.96, 3.921, 3.465], [5.881, 7.841, 3.465], [5.881, 0.0, 3.465], [5.881, 3.921, 3.465], [3.921, 3.921, 4.852], [3.921, 7.841, 4.852], [3.921, 0.0, 4.852], [7.841, 3.921, 4.852], [7.841, 7.841, 4.852], [7.841, 0.0, 4.852], [3.911, 5.891, 6.237], [3.914, 9.801, 6.257], [3.91, 1.947, 6.238], [7.85, 5.891, 6.237], [7.848, 9.801, 6.256], [7.851, 1.947, 6.238], [5.88, 5.905, 7.601], [5.88, 1.931, 7.602], [5.881, 9.797, 7.642], [1.959, 5.915, 7.651], [1.959, 1.921, 7.653], [1.96, 9.796, 7.678], [5.883, 3.916, 8.918], [1.962, 3.917, 8.977], [5.881, 11.756, 9.03], [5.882, 7.838, 9.031], [1.96, 11.736, 9.111], [1.961, 7.854, 9.112], [3.949, 3.912, 10.307], [7.815, 3.915, 10.309], [7.801, 11.759, 10.484], [7.802, 7.831, 10.483], [3.96, 7.829, 10.483], [3.959, 11.757, 10.484], [4.077, 5.803, 11.774], [4.072, 2.021, 11.776], [7.685, 2.023, 11.778], [7.682, 5.806, 11.777], [7.542, 9.794, 11.894], [4.211, 9.793, 11.895], [1.954, 9.791, 12.939], [1.959, 5.72, 13.004], [1.958, 2.1, 13.008], [5.876, 9.801, 13.915], [5.878, 7.055, 14.114], [5.877, 0.781, 14.116], [5.88, 3.919, 14.164], [3.749, 11.256, 14.297], [0.166, 11.258, 14.296], [0.159, 8.347, 14.3], [3.758, 8.348, 14.301], [4.015, 2.386, 14.298], [7.74, 2.385, 14.3], [4.015, 5.449, 14.296], [7.742, 5.45, 14.298], [1.956, 3.917, 14.983], [1.956, 6.851, 15.175], [1.956, 0.988, 15.182], [1.957, 9.802, 15.294], [5.876, 8.416, 15.608], [5.876, 11.186, 15.611], [5.877, 2.409, 15.6], [5.877, 5.427, 15.599], [1.067, 5.367, 16.428], [2.845, 5.367, 16.429], [2.845, 2.472, 16.432], [1.066, 2.472, 16.432], [4.485, 6.875, 16.468], [4.485, 0.964, 16.471], [7.269, 0.964, 16.472], [7.268, 6.875, 16.469], [4.489, 3.919, 16.464], [7.264, 3.919, 16.465], [4.464, 9.801, 16.501], [7.288, 9.801, 16.501], [1.065, 8.312, 16.512], [2.847, 8.312, 16.514], [1.064, 11.288, 16.517], [2.848, 11.29, 16.518], [5.877, 5.396, 17.386], [5.877, 8.344, 17.393], [5.876, 11.26, 17.395], [5.876, 2.442, 17.389], [1.955, 3.918, 17.925], [1.955, 6.844, 17.958], [1.955, 9.802, 17.995], [1.955, 0.994, 17.964], [7.838, 5.385, 18.506], [7.835, 8.327, 18.536], [7.834, 11.274, 18.542], [7.838, 2.45, 18.511], [3.916, 5.385, 18.507], [3.919, 8.327, 18.537], [3.919, 11.273, 18.543], [3.916, 2.449, 18.512], [5.876, 3.916, 19.095], [5.876, 6.859, 19.1], [5.876, 9.803, 19.119], [5.876, 0.978, 19.106], [1.956, 5.382, 19.657], [1.956, 8.328, 19.677], [1.956, 11.279, 19.684], [1.956, 2.455, 19.664], [0.558, 3.916, 20.563], [0.558, 6.856, 20.564], [0.558, 9.803, 20.582], [0.558, 0.982, 20.578], [5.002, 5.385, 20.558], [5.002, 8.332, 20.573], [5.002, 11.276, 20.585], [5.002, 2.447, 20.569], [3.353, 3.916, 20.564], [3.354, 6.856, 20.564], [3.353, 9.802, 20.582], [3.354, 0.982, 20.579], [6.752, 5.385, 20.558], [6.752, 8.333, 20.573], [6.752, 11.276, 20.585], [6.752, 2.448, 20.57], [1.956, 5.387, 21.46], [1.956, 8.33, 21.473], [1.956, 11.273, 21.483], [1.956, 2.449, 21.469], [5.877, 3.912, 22.034], [5.876, 6.854, 22.018], [5.876, 9.807, 22.046], [5.877, 0.983, 22.054], [3.918, 5.38, 22.597], [3.917, 8.333, 22.609], [3.919, 11.277, 22.637], [3.918, 2.444, 22.623], [7.837, 5.381, 22.597], [7.838, 8.333, 22.61], [7.836, 11.277, 22.638], [7.837, 2.444, 22.624], [1.956, 3.914, 23.173], [1.956, 6.862, 23.18], [1.956, 9.806, 23.195], [1.956, 0.977, 23.2], [5.878, 5.376, 23.727], [5.877, 8.33, 23.727], [5.878, 11.286, 23.785], [5.878, 2.443, 23.772]]}, "structure_relaxed_in_r2scan": {"lattice_angstrom": [[7.841, 0.0, 0.0], [0.0, 11.762, 0.0], [3.918, -4.979, 39.653]], "species": ["B", "B", "B", "B", "V", "V", "B", "B", "V", "V", "V", "V", "B", "B", "V", "V", "B", "B", "B", "B", "Si", "V", "V", "V", "V", "V", "V", "V", "V", "V", "V", "V", "Si", "Si", "V", "V", "V", "Si", "Si", "Si", "Ge", "Ge", "Ge", "Ge", "Ge", "Ge", "Si", "Si", "Si", "Si", "Si", "Si", "Ge", "Ge", "Ge", "Ge", "Ge", "Ge", "Si", "Si", "Si", "Si", "Si", "Si", "Ge", "Ge", "Ge", "Ge", "Ge", "Ge", "Si", "Si", "Si", "Si", "Si", "Si", "Ge", "Ge", "Ge", "Ge", "Ge", "Ge", "Si", "Si", "Si", "Si", "Si", "Si", "Ge", "Ge", "Ge", "Ge", "Ge", "Ge", "Si", "Si", "Si", "Si", "Si", "Si", "Ge", "Ge", "Ge", "Ge", "Ge", "Ge", "Si", "Si", "Si", "Si", "Si", "Si", "Ge", "Ge", "Ge", "Ge", "Ge", "Ge", "Si", "Si", "Si", "Si", "Si", "Si", "Ge", "Ge", "Ge", "Ge", "Ge", "Ge", "Si", "Si", "Si", "Si", "Si", "Si", "Ge", "Ge", "Ge", "Ge", "Ge", "Ge", "Si", "Si", "Si", "V", "Si", "Si", "Si", "V", "V", "V", "V", "V", "V", "V", "V", "V", "V", "V", "V", "B", "B", "B", "B", "B", "B", "B", "B", "V", "V", "V", "V", "V", "V", "V", "V", "B", "B", "B", "B", "B", "B", "B", "B", "V", "V", "V", "V", "V", "V", "V", "V", "V", "V", "V", "V", "V", "V", "V", "V", "B", "B", "B", "B", "V", "V", "V", "V", "B", "B", "B", "B", "V", "V", "V", "V", "B", "B", "B", "B", "B", "B", "B", "B", "V", "V", "V", "V", "V", "V", "V", "V", "V", "V", "V", "V", "V", "V", "V", "V", "B", "B", "B", "B"], "cartesian_positions_angstrom": [[6.766, 10.397, -15.034], [4.994, 10.397, -15.034], [6.767, 7.389, -14.994], [4.993, 7.389, -14.994], [3.36, 0.067, -15.038], [0.559, 0.067, -15.039], [6.759, 1.543, -14.985], [5.001, 1.543, -14.985], [3.349, 3.022, -14.98], [0.569, 3.022, -14.981], [3.378, 8.894, -14.976], [0.54, 8.893, -14.976], [6.77, 4.503, -14.936], [4.989, 4.503, -14.936], [3.364, 5.965, -14.931], [0.554, 5.965, -14.931], [1.959, 1.488, -14.166], [1.959, 10.404, -14.14], [1.959, 7.391, -14.088], [1.96, 4.548, -14.058], [5.88, 8.874, -13.759], [5.88, 3.029, -13.629], [5.88, 5.961, -13.563], [5.88, 0.072, -13.545], [7.829, 10.281, -12.968], [3.931, 10.282, -12.967], [3.878, 1.526, -12.979], [0.04, 1.528, -12.979], [7.757, 7.544, -12.702], [4.003, 7.544, -12.702], [0.056, 4.442, -12.713], [3.861, 4.441, -12.711], [1.959, 2.953, -12.728], [1.959, 8.89, -12.708], [1.959, 0.047, -12.494], [1.959, 6.065, -12.379], [5.88, 2.136, -11.366], [5.88, 4.552, -11.453], [7.149, -0.016, -11.261], [4.611, -0.013, -11.261], [7.83, 6.125, -10.578], [3.93, 6.125, -10.578], [7.764, 9.39, -10.509], [3.997, 9.391, -10.509], [3.619, 2.378, -10.559], [0.299, 2.356, -10.552], [1.96, 9.692, -9.163], [1.96, 5.899, -9.112], [5.881, 5.915, -9.07], [5.881, 9.717, -9.013], [5.88, 2.019, -8.988], [1.964, 2.013, -8.922], [1.962, 11.669, -7.718], [5.881, 11.748, -7.667], [1.96, 7.828, -7.654], [1.959, 3.994, -7.611], [5.881, 3.968, -7.616], [5.881, 7.822, -7.581], [3.916, -0.008, -6.269], [3.923, 3.942, -6.228], [3.903, 7.829, -6.236], [0.005, -0.008, -6.27], [-0.004, 3.941, -6.228], [0.017, 7.829, -6.236], [3.921, 1.96, -4.852], [3.921, 5.881, -4.852], [3.921, 9.802, -4.852], [0.0, 1.96, -4.852], [0.0, 5.881, -4.852], [0.0, 9.802, -4.852], [5.881, 9.802, -3.465], [5.881, 1.96, -3.465], [5.881, 5.881, -3.465], [1.96, 9.802, -3.465], [1.96, 1.96, -3.465], [1.96, 5.881, -3.465], [5.881, 0.0, -2.079], [5.881, 3.921, -2.079], [5.881, 7.841, -2.079], [1.96, 0.0, -2.079], [1.96, 3.921, -2.079], [1.96, 7.841, -2.079], [0.0, 7.841, -0.693], [0.0, 0.0, -0.693], [0.0, 3.921, -0.693], [3.921, 7.841, -0.693], [3.921, 0.0, -0.693], [3.921, 3.921, -0.693], [0.0, 9.802, 0.693], [0.0, 1.96, 0.693], [0.0, 5.881, 0.693], [3.921, 9.802, 0.693], [3.921, 1.96, 0.693], [3.921, 5.881, 0.693], [1.96, 5.881, 2.079], [1.96, 9.802, 2.079], [1.96, 1.96, 2.079], [5.881, 5.881, 2.079], [5.881, 9.802, 2.079], [5.881, 1.96, 2.079], [1.96, 7.841, 3.465], [1.96, 0.0, 3.465], [1.96, 3.921, 3.465], [5.881, 7.841, 3.465], [5.881, 0.0, 3.465], [5.881, 3.921, 3.465], [3.921, 3.921, 4.852], [3.921, 7.841, 4.852], [3.921, 0.0, 4.852], [7.841, 3.921, 4.852], [7.841, 7.841, 4.852], [7.841, 0.0, 4.852], [3.91, 5.894, 6.235], [3.917, 9.802, 6.255], [3.911, 1.946, 6.235], [7.85, 5.894, 6.235], [7.843, 9.802, 6.256], [7.85, 1.947, 6.235], [5.88, 5.905, 7.598], [5.88, 1.936, 7.599], [5.88, 9.801, 7.65], [1.959, 5.91, 7.645], [1.96, 1.931, 7.645], [1.96, 9.801, 7.665], [5.88, 3.921, 8.911], [1.96, 3.92, 8.972], [5.88, 11.766, 9.04], [5.88, 7.836, 9.039], [1.959, 11.742, 9.091], [1.959, 7.86, 9.092], [3.95, 3.92, 10.309], [7.81, 3.92, 10.309], [7.817, 11.767, 10.483], [7.816, 7.834, 10.483], [3.943, 7.834, 10.483], [3.942, 11.767, 10.484], [4.047, 5.806, 11.786], [4.045, 2.034, 11.786], [7.714, 2.034, 11.786], [7.712, 5.805, 11.786], [7.546, 9.8, 11.924], [4.212, 9.801, 11.924], [1.958, 9.802, 12.957], [1.958, 5.652, 13.007], [1.958, 2.2, 13.01], [5.878, 9.8, 13.974], [5.878, 7.028, 14.142], [5.878, 0.813, 14.143], [5.878, 3.922, 14.126], [3.798, 11.222, 14.365], [0.117, 11.222, 14.364], [0.12, 8.383, 14.36], [3.796, 8.383, 14.359], [3.998, 2.397, 14.312], [7.759, 2.397, 14.311], [3.996, 5.446, 14.312], [7.761, 5.446, 14.312], [1.958, 3.921, 14.993], [1.958, 6.868, 15.156], [1.958, 0.972, 15.155], [1.958, 9.803, 15.303], [5.878, 8.403, 15.632], [5.878, 11.201, 15.634], [5.878, 2.424, 15.607], [5.878, 5.418, 15.606], [1.072, 5.379, 16.445], [2.842, 5.379, 16.445], [2.843, 2.461, 16.445], [1.072, 2.46, 16.445], [4.49, 6.877, 16.491], [4.491, 0.964, 16.492], [7.266, 0.964, 16.492], [7.266, 6.877, 16.491], [4.488, 3.92, 16.474], [7.269, 3.92, 16.474], [4.463, 9.803, 16.521], [7.293, 9.803, 16.521], [1.069, 8.307, 16.534], [2.846, 8.307, 16.535], [1.069, 11.298, 16.537], [2.846, 11.298, 16.537], [5.878, 5.392, 17.394], [5.878, 8.343, 17.414], [5.878, 11.261, 17.417], [5.878, 2.447, 17.395], [1.958, 3.919, 17.926], [1.958, 6.839, 17.974], [1.958, 9.804, 18.0], [1.958, 1.0, 17.98], [7.84, 5.383, 18.516], [7.839, 8.326, 18.548], [7.839, 11.281, 18.553], [7.84, 2.454, 18.521], [3.916, 5.383, 18.516], [3.917, 8.326, 18.548], [3.917, 11.281, 18.553], [3.916, 2.454, 18.521], [5.878, 3.918, 19.113], [5.878, 6.857, 19.112], [5.878, 9.805, 19.138], [5.878, 0.984, 19.12], [1.957, 5.378, 19.663], [1.957, 8.327, 19.689], [1.957, 11.282, 19.696], [1.957, 2.456, 19.672], [0.561, 3.917, 20.572], [0.561, 6.855, 20.574], [0.562, 9.805, 20.591], [0.561, 0.985, 20.589], [5.005, 5.383, 20.565], [5.004, 8.332, 20.583], [5.004, 11.278, 20.597], [5.004, 2.449, 20.577], [3.354, 3.917, 20.572], [3.354, 6.855, 20.574], [3.353, 9.805, 20.591], [3.354, 0.985, 20.589], [6.751, 5.383, 20.565], [6.752, 8.332, 20.583], [6.752, 11.278, 20.597], [6.752, 2.449, 20.577], [1.957, 5.385, 21.468], [1.957, 8.329, 21.482], [1.957, 11.279, 21.494], [1.957, 2.45, 21.482], [5.878, 3.911, 22.05], [5.878, 6.854, 22.017], [5.878, 9.809, 22.054], [5.878, 0.986, 22.056], [3.919, 5.381, 22.597], [3.914, 8.335, 22.617], [3.913, 11.281, 22.653], [3.919, 2.446, 22.632], [7.837, 5.38, 22.597], [7.842, 8.335, 22.617], [7.843, 11.281, 22.653], [7.837, 2.446, 22.632], [1.957, 3.914, 23.19], [1.957, 6.86, 23.195], [1.957, 9.806, 23.201], [1.957, 0.982, 23.211], [5.878, 5.368, 23.738], [5.878, 8.329, 23.728], [5.878, 11.299, 23.792], [5.878, 2.436, 23.785]]}}], "notes_on_the_results": {"notes": ["the chemical potentials given are in the middle of the range that the two crystals allow; the search could add or remove atoms at those, as if from a reservoir, and the interface energy includes what that gained; had the two crystals been their only source, with pure elements left over, the same cells would give about 2.2 J/m², or less if those elements reacted in turn", "in 1 of its 2 cells the two crystals have mixed, so the interface isn't abrupt: the barrier there is that of the mixed layer found, and not of the contact's own crystal and face, and the interface energy includes the heat of that reaction, as far as this thin cell and short search let it go"]}, "run_times": ["structure search with the learned potential PET-MAD, 2 runs (153 to 245 atoms): 792 to 1,514 s each on 16 vCPUs (AMD EPYC).", "r²SCAN relaxation in our DFT code, 2 runs (153 to 245 atoms): 124 to 638 s each on 16 vCPUs (Intel Xeon).", "r²SCAN single point in our DFT code (153 atoms): 663 s on 16 vCPUs (AMD EPYC).", "r²SCAN single point in our DFT code (245 atoms): 125 s on 60 vCPUs (AMD EPYC)."]}